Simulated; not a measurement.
{"series": "Films of SrCu2Si2 (space group I4/mmm) with diffuse faces", "what_changes": "the face and the current's direction", "about": "These values are gathered from the members' own records, and the series may have further members that aren't given here. A pair of members is compared in the methods that have both. The methods disagree on it if two put it in opposite orders, each by more than any stated margin, and it's otherwise too close to tell if one is within that margin. Signs are counted likewise. A percentage is null where the mean size is within the margin. Agreement between methods doesn't show that they're right.", "quantities": [{"quantity": "the resistivity at 10 nm and 295 K, in µΩ cm", "methods_and_checks": ["Plane-wave PAW DFT, on perfect crystals, each at its functional's own 0 K lattice. Each film or square line is a flawless single crystal at 295 K, with the bulk's bands, and with walls that are assumed to scatter every electron diffusely. Grain boundaries, liners, surface states and confinement are left out, so the narrowest widths only show that model's limit. It's solved in the relaxation-time approximation, in which each state takes the transport time of the nearest patch of the Fermi surface in the bulk's full Boltzmann solution for scattering by phonons. A mean is over 192 evenly spread orientations, as for long grains in series. This model passed its lab check on elemental metals' films. With diffuse faces the main method differed from 16 measured rises in resistivity of thin single-crystal films, of 6 elemental metals and nearly all from one laboratory, by 39% on average (12 too low), where our limit for passing is 50%, and gave about half of the one magnet's. It differed from 12 less certain values by a factor of 1.5 on average. An earlier study of this model missed a stricter limit on more films. Lines are unchecked. No compound has a firm check. The indices count a conventional cell whose a, b and c are 4.17, 4.17 and 9.89 Å."], "members": [{"member": "(001), with the current along [100]", "r²SCAN": 18.2, "PBEsol": 17.5, "RPBE": 19.9, "r²SCAN with spin–orbit coupling": 18.2}, {"member": "(001), with the current at right angles to [100]", "r²SCAN": 18.2, "PBEsol": 17.5, "RPBE": 19.9, "r²SCAN with spin–orbit coupling": 18.2}, {"member": "(100), with the current along [010]", "r²SCAN": 18.7, "PBEsol": 18.0, "RPBE": 19.8, "r²SCAN with spin–orbit coupling": 18.7}, {"member": "(100), with the current at right angles to [010]", "r²SCAN": 11.9, "PBEsol": 11.2, "RPBE": 12.0, "r²SCAN with spin–orbit coupling": 11.9}, {"member": "(110), with the current along [1-11]", "r²SCAN": 13.4, "PBEsol": 12.8, "RPBE": 13.8, "r²SCAN with spin–orbit coupling": 13.4}, {"member": "(110), with the current at right angles to [1-11]", "r²SCAN": 15.8, "PBEsol": 15.3, "RPBE": 16.7, "r²SCAN with spin–orbit coupling": 15.9}, {"member": "(101), with the current along [010]", "r²SCAN": 19.0, "PBEsol": 18.4, "RPBE": 20.2, "r²SCAN with spin–orbit coupling": 19.1}, {"member": "(101), with the current at right angles to [010]", "r²SCAN": 13.1, "PBEsol": 12.5, "RPBE": 13.3, "r²SCAN with spin–orbit coupling": 13.1}, {"member": "(111), with the current along [1-10]", "r²SCAN": 17.2, "PBEsol": 16.8, "RPBE": 18.4, "r²SCAN with spin–orbit coupling": 17.3}, {"member": "(111), with the current at right angles to [1-10]", "r²SCAN": 12.6, "PBEsol": 11.9, "RPBE": 12.8, "r²SCAN with spin–orbit coupling": 12.6}], "agreement": {"margin": 0.2, "all methods": {"on_each_member's_sign": {"agree": 10, "disagree": 0}, "on_each_pair's_order": {"agree": 42, "disagree": 0, "too_close_to_tell": 3}}, "PBEsol against r²SCAN": {"on_each_member's_sign": {"agree": 10, "disagree": 0}, "on_each_pair's_order": {"agree": 44, "disagree": 0, "too_close_to_tell": 1}, "mean_difference": -0.62, "mean_absolute_difference_as_percent_of_the_mean_size": 3.9, "mean_absolute_difference_in_changes_between_members_as_percent_of_their_mean_size": 3.4}, "RPBE against r²SCAN": {"on_each_member's_sign": {"agree": 10, "disagree": 0}, "on_each_pair's_order": {"agree": 42, "disagree": 0, "too_close_to_tell": 3}, "mean_difference": 0.87, "mean_absolute_difference_as_percent_of_the_mean_size": 5.5, "mean_absolute_difference_in_changes_between_members_as_percent_of_their_mean_size": 22.0}, "r²SCAN with spin–orbit coupling against r²SCAN": {"on_each_member's_sign": {"agree": 10, "disagree": 0}, "on_each_pair's_order": {"agree": 44, "disagree": 0, "too_close_to_tell": 1}, "mean_difference": 0.03, "mean_absolute_difference_as_percent_of_the_mean_size": 0.2, "mean_absolute_difference_in_changes_between_members_as_percent_of_their_mean_size": 1.4}}}]}